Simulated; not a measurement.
{"formula": "RaOsF6", "space_group": "R-3m", "property": "band gap", "method": {"name": "HSE06, without phonons or spin–orbit coupling", "program": "dft", "known_error": "In our one test on a magnet of a 4d or 5d metal HSE06's gap was about 2 eV wider than the measured one, and in 44 magnetic insulators of 3d metals it missed by 0.7 eV on average."}, "notes": ["The least direct gap is taken within one spin.", "HSE06's band edges were sought on its k-mesh, at points where the ground state's bands lie at or near their edges, and where its own levels pointed to a narrower gap. So a place that symmetry doesn't fix is usually taken from those bands, and is only rough.", "Spin–orbit coupling, which is left out, may change this gap.", "Coordinates of k are in the reciprocal axes of the conventional cell.", "The remaining notes are on the crystal's structure and ground state.", "Nearly all the compounds of Ra from which the hull is built are copies of like elements' compounds, so a missing competing phase is likelier than usual.", "The magnetic orders were compared without spin–orbit coupling, which is strong on Os, and can change which is lowest.", "r²SCAN can choose the wrong magnetic order, or give one to a crystal that really has none."], "caution": "The crystal's structure or ground state is in some doubt; see the notes after the results.", "values": {"band_gap_eV": 2.22, "gap_type": "indirect", "valence_top_at": "zone-boundary point k = (0.5, 0, 0.5)", "conduction_bottom_at": "zone-boundary point k = (0.5, 0.5, 0)", "least_direct_gap_eV": 2.3, "least_direct_gap_at": "near k = (0.25, 0.25, 0)", "band_gap_with_spin_orbit_eV": null}, "structure": {"cell": {"a": 7.683, "c": 7.318}, "sites": [["Ra", "3a", 0, 0, 0], ["Os", "3b", 0, 0, 0.5], ["F", "18h", 0.1184, 0.8816, 0.6568]], "relaxed_in": "r²SCAN", "starting_structure": "a guess, made by putting other elements into another crystal's structure, with its cell estimated from like compounds, by learned potentials and a fit to DFT's volumes"}, "ground_state": {"method": "r²SCAN", "program": "dft", "energy_above_hull_meV_per_atom": 0, "band_gap_eV": 0.66, "band_gap_with_spin_orbit_eV": 0.43, "magnetic_order": "ferromagnetic", "kind_of_order_is_decided_in_this_method": false}, "notes_on_the_results": {"notes": ["Both edges belong to the minority spin.", "HSE06 with spin–orbit coupling isn't set up here for magnets. The change that the coupling makes in r²SCAN would leave a gap of 1.99 eV, but what it does to this partly filled shell there needn't hold in HSE06.", "The remaining notes are on the crystal's structure and ground state.", "The magnetic order is undecided, since the lowest states are too close to rank with confidence.", "The gap depends on the order: in r²SCAN and on the same k-points, another state, with opposed spins and no net moment, has a gap that is 0.07 eV wider.", "By the formula's charges, its Os has four 5d electrons, and in an octahedron spin–orbit coupling usually leaves such an ion with no moment (J = 0). So the real crystal may well have no moments on Os, and no order of them. In our tests K₂OsBr₆ and Ba₂YIrO₆ kept their moments even with the coupling, though both are really non-magnetic (Warzanowski et al., doi:10.1103/PhysRevB.108.125120, 2023; and Hammerath et al., arXiv:1707.06027, 2017)."]}, "run_times": {"this_property": ["HSE06 single point with band energies (8 atoms, 4×4×4 k-mesh, bands at 1 k-point, spin-polarised): 27 s on 16 vCPUs (Intel Xeon)."]}}